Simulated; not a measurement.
{"material": "amorphous Zn₀.₉Zr₀.₁O₁.₁ on 4H-SiC", "family": "amorphous insulators on GaN and silicon carbide", "design": {"channel": "4H-SiC", "host": "Zn", "guest": "Zr", "share": 0.1, "nitrogen": 0}, "what": "one periodic stack of amorphous Zn₀.₉Zr₀.₁O₁.₁ and 4H-SiC(0001), with two interfaces", "formula": "Zn54Zr6C120H24O78Si120", "method": "Quenched from the melt with the learned potential PET-MAD, and partly relaxed in r²SCAN with the channel's inner planes held. The barriers use this stack's line-up, HSE06 edges for the channel, and dielectric-dependent PBE0 edges for the vibrating glass. The channel is two mirrored halves, whose backs are capped with hydrogen and face each other across a gap.", "check_against_measurements": {"summary": "Barriers for holes were compared with 18 photoemission values from three groups, mostly of simple oxides on GaN. A change of insulator within one group's values was 0.63 eV off, against 1.03 eV for predicting no change, but among the metal oxides alone it was hardly better than predicting no change. Barriers for electrons failed the same check (1.6 eV off, no better than no change), and oxynitrides, the interface's own dipole and the other properties are unchecked.", "properties": {"barrier for holes": {"bar": "missed, with an error in a change of 0.63 eV, where 0.5 was allowed and predicting no change gives 1.03", "least_change_taken_as_resolved": "0.65 eV"}}, "failed": {"barrier for electrons": "an error in a change of 1.63 eV, against a bar of 0.50 and 1.60 for predicting no change"}}, "known_limit": "Against 12 measured cases on GaN and SiC, ten of this method's conduction edges were within about 0.8 eV, as often high as low. MgO's was about 3 eV too low, and that of an oxide of Al and Ti 1.5 eV too high. So a change in the barrier for electrons between insulators was no better than predicting none.", "caveats": ["By our own rule, a cell is partly crystallised if its cations' strongest Bragg peak is over half a perfect crystal's. Glassy ones have 0.15 to 0.4 of it, and some lie between.", "The hybrid's gaps of these glasses can miss those of real films by about 2 eV either way. Silica's is 9.9 eV against a measured 8.9 (Afanas'ev and Stesmans, 2000), and MgO's barriers on GaN are 2.3 eV for holes and 0.1 for electrons, against a measured 1.2 and 2.8 (Supardan and colleagues, 2019)."], "quench_ps": 14.4, "partly_crystallised": false, "strongest_bragg_peak_of_the_cations": 0.315, "barriers_ev": {"electrons": -1.611, "holes": 1.798}, "r2scan_gap_at_one_k_point_ev": 0.964, "largest_force_left_ev_angstrom": 0.054, "structure_from_learned_potential": {"lattice_angstrom": [[9.228, 5.328, 0.0], [-9.228, 5.328, 0.0], [0.0, 0.0, 47.906]], "sites_fractional": [["Si", 0.001, 0.5021, 0.5731], ["Si", 0.165, 0.8347, 0.5737], ["Si", 0.9996, 0.0015, 0.5722], ["Si", 0.1643, 0.3353, 0.573], ["Si", 0.333, 0.6687, 0.5722], ["Si", 0.3294, 0.1666, 0.5721], ["Si", 0.4974, 0.4983, 0.5716], ["Si", 0.6688, 0.8346, 0.5728], ["Si", 0.5011, 0.0016, 0.573], ["Si", 0.663, 0.3313, 0.5715], ["Si", 0.8311, 0.6626, 0.5727], ["Si", 0.8333, 0.167, 0.5729], ["C", 0.1663, 0.6693, 0.5597], ["C", 0.3318, 0.9998, 0.5599], ["C", 0.165, 0.1682, 0.559], ["C", 0.3319, 0.5009, 0.5591], ["C", 0.5013, 0.8346, 0.5594], ["C", 0.497, 0.3319, 0.5586], ["C", 0.6659, 0.6657, 0.5594], ["C", 0.8333, 0.0007, 0.5592], ["C", 0.6666, 0.1666, 0.5591], ["C", 0.8322, 0.4981, 0.5593], ["C", 0.9982, 0.8324, 0.5598], ["C", 0.9988, 0.335, 0.5594], ["Si", 0.1665, 0.6673, 0.5199], ["Si", 0.3328, 0.9996, 0.52], ["Si", 0.1663, 0.167, 0.5197], ["Si", 0.3329, 0.5001, 0.5197], ["Si", 0.5003, 0.8336, 0.5199], ["Si", 0.4993, 0.333, 0.5194], ["Si", 0.6666, 0.6666, 0.5198], ["Si", 0.8332, 0.0001, 0.5198], ["Si", 0.6668, 0.1665, 0.5197], ["Si", 0.8333, 0.4996, 0.5198], ["Si", 0.9998, 0.8331, 0.52], ["Si", 0.9996, 0.3336, 0.5199], ["C", 0.1667, 0.5, 0.5065], ["C", 0.3333, 0.8333, 0.5065], ["C", 0.1667, 1.0, 0.5065], ["C", 0.3333, 0.3333, 0.5065], ["C", 0.5, 0.6667, 0.5065], ["C", 0.5, 0.1667, 0.5065], ["C", 0.6667, 0.5, 0.5065], ["C", 0.8333, 0.8333, 0.5065], ["C", 0.6667, 1.0, 0.5065], ["C", 0.8333, 0.3333, 0.5065], ["C", 0.0, 0.6667, 0.5065], ["C", 0.0, 0.1667, 0.5065], ["Si", 0.1667, 0.5, 0.4669], ["Si", 0.3333, 0.8333, 0.4669], ["Si", 0.1667, 1.0, 0.4669], ["Si", 0.3333, 0.3333, 0.4669], ["Si", 0.5, 0.6667, 0.4669], ["Si", 0.5, 0.1667, 0.4669], ["Si", 0.6667, 0.5, 0.4669], ["Si", 0.8333, 0.8333, 0.4669], ["Si", 0.6667, 1.0, 0.4669], ["Si", 0.8333, 0.3333, 0.4669], ["Si", 0.0, 0.6667, 0.4669], ["Si", 0.0, 0.1667, 0.4669], ["C", 0.1667, 0.6667, 0.4538], ["C", 0.3333, 0.0, 0.4538], ["C", 0.1667, 0.1667, 0.4538], ["C", 0.3333, 0.5, 0.4538], ["C", 0.5, 0.8333, 0.4538], ["C", 0.5, 0.3333, 0.4538], ["C", 0.6667, 0.6667, 0.4538], ["C", 0.8333, 0.0, 0.4538], ["C", 0.6667, 0.1667, 0.4538], ["C", 0.8333, 0.5, 0.4538], ["C", 0.0, 0.8333, 0.4538], ["C", 0.0, 0.3333, 0.4538], ["Si", 0.1667, 0.6667, 0.4144], ["Si", 0.3333, 0.0, 0.4144], ["Si", 0.1667, 0.1667, 0.4144], ["Si", 0.3333, 0.5, 0.4144], ["Si", 0.5, 0.8333, 0.4144], ["Si", 0.5, 0.3333, 0.4144], ["Si", 0.6667, 0.6667, 0.4144], ["Si", 0.8333, 0.0, 0.4144], ["Si", 0.6667, 0.1667, 0.4144], ["Si", 0.8333, 0.5, 0.4144], ["Si", 0.0, 0.8333, 0.4144], ["Si", 0.0, 0.3333, 0.4144], ["C", 1.0, 0.5, 0.4013], ["C", 0.1667, 0.8333, 0.4013], ["C", 0.0, 0.0, 0.4013], ["C", 0.1667, 0.3333, 0.4013], ["C", 0.3333, 0.6667, 0.4013], ["C", 0.3333, 0.1667, 0.4013], ["C", 0.5, 0.5, 0.4013], ["C", 0.6667, 0.8333, 0.4013], ["C", 0.5, 1.0, 0.4013], ["C", 0.6667, 0.3333, 0.4013], ["C", 0.8333, 0.6667, 0.4013], ["C", 0.8333, 0.1667, 0.4013], ["Si", 1.0, 0.5, 0.3618], ["Si", 0.1667, 0.8333, 0.3618], ["Si", 0.0, 0.0, 0.3618], ["Si", 0.1667, 0.3333, 0.3618], ["Si", 0.3333, 0.6667, 0.3618], ["Si", 0.3333, 0.1667, 0.3618], ["Si", 0.5, 0.5, 0.3618], ["Si", 0.6667, 0.8333, 0.3618], ["Si", 0.5, 1.0, 0.3618], ["Si", 0.6667, 0.3333, 0.3618], ["Si", 0.8333, 0.6667, 0.3618], ["Si", 0.8333, 0.1667, 0.3618], ["C", 0.1667, 0.6667, 0.3486], ["C", 0.3333, 0.0, 0.3486], ["C", 0.1667, 0.1667, 0.3486], ["C", 0.3333, 0.5, 0.3486], ["C", 0.5, 0.8333, 0.3486], ["C", 0.5, 0.3333, 0.3486], ["C", 0.6667, 0.6667, 0.3486], ["C", 0.8333, 0.0, 0.3486], ["C", 0.6667, 0.1667, 0.3486], ["C", 0.8333, 0.5, 0.3486], ["C", 0.0, 0.8333, 0.3486], ["C", 0.0, 0.3333, 0.3486], ["H", 0.1667, 0.6667, 0.3263], ["H", 0.3333, 0.0, 0.3263], ["H", 0.1667, 0.1667, 0.3263], ["H", 0.3333, 0.5, 0.3263], ["H", 0.5, 0.8333, 0.3263], ["H", 0.5, 0.3333, 0.3263], ["H", 0.6667, 0.6667, 0.3263], ["H", 0.8333, 0.0, 0.3263], ["H", 0.6667, 0.1667, 0.3263], ["H", 0.8333, 0.5, 0.3263], ["H", 0.0, 0.8333, 0.3263], ["H", 0.0, 0.3333, 0.3263], ["Si", 0.0027, 0.5043, 0.0002], ["Si", 0.1704, 0.8363, 0.9992], ["Si", 0.0033, 0.0025, 0.9994], ["Si", 0.1672, 0.339, 0.9991], ["Si", 0.3339, 0.6679, 0.9997], ["Si", 0.3343, 0.1701, 0.9995], ["Si", 0.5017, 0.5041, 0.0007], ["Si", 0.6676, 0.8373, 0.9999], ["Si", 0.5016, 0.0027, 0.0006], ["Si", 0.6705, 0.3403, 0.0006], ["Si", 0.8396, 0.6735, 0.0005], ["Si", 0.8344, 0.1699, 0.0004], ["C", 0.169, 0.6689, 0.013], ["C", 0.3356, 0.0043, 0.0129], ["C", 0.1684, 0.1714, 0.0123], ["C", 0.3345, 0.5024, 0.0131], ["C", 0.5003, 0.835, 0.013], ["C", 0.5018, 0.3365, 0.0127], ["C", 0.6696, 0.671, 0.0129], ["C", 0.8352, 0.0027, 0.0125], ["C", 0.6685, 0.1716, 0.0133], ["C", 0.8362, 0.5043, 0.0132], ["C", 0.0041, 0.8379, 0.0133], ["C", 0.0007, 0.3363, 0.013], ["Si", 0.1671, 0.6671, 0.0524], ["Si", 0.3334, 0.0007, 0.0523], ["Si", 0.167, 0.1674, 0.0521], ["Si", 0.3333, 0.5002, 0.0525], ["Si", 0.4997, 0.8333, 0.0525], ["Si", 0.5001, 0.3335, 0.0525], ["Si", 0.6673, 0.6677, 0.0525], ["Si", 0.8337, 0.0002, 0.0523], ["Si", 0.667, 0.1677, 0.0526], ["Si", 0.8339, 0.5007, 0.0526], ["Si", 0.0008, 0.8342, 0.0524], ["Si", 0.0002, 0.3338, 0.0525], ["C", 0.1667, 0.5, 0.0656], ["C", 0.3333, 0.8333, 0.0656], ["C", 0.1667, 1.0, 0.0656], ["C", 0.3333, 0.3333, 0.0656], ["C", 0.5, 0.6667, 0.0656], ["C", 0.5, 0.1667, 0.0656], ["C", 0.6667, 0.5, 0.0656], ["C", 0.8333, 0.8333, 0.0656], ["C", 0.6667, 1.0, 0.0656], ["C", 0.8333, 0.3333, 0.0656], ["C", 0.0, 0.6667, 0.0656], ["C", 0.0, 0.1667, 0.0656], ["Si", 0.1667, 0.5, 0.1051], ["Si", 0.3333, 0.8333, 0.1051], ["Si", 0.1667, 1.0, 0.1051], ["Si", 0.3333, 0.3333, 0.1051], ["Si", 0.5, 0.6667, 0.1051], ["Si", 0.5, 0.1667, 0.1051], ["Si", 0.6667, 0.5, 0.1051], ["Si", 0.8333, 0.8333, 0.1051], ["Si", 0.6667, 1.0, 0.1051], ["Si", 0.8333, 0.3333, 0.1051], ["Si", 0.0, 0.6667, 0.1051], ["Si", 0.0, 0.1667, 0.1051], ["C", 0.1667, 0.6667, 0.1183], ["C", 0.3333, 0.0, 0.1183], ["C", 0.1667, 0.1667, 0.1183], ["C", 0.3333, 0.5, 0.1183], ["C", 0.5, 0.8333, 0.1183], ["C", 0.5, 0.3333, 0.1183], ["C", 0.6667, 0.6667, 0.1183], ["C", 0.8333, 0.0, 0.1183], ["C", 0.6667, 0.1667, 0.1183], ["C", 0.8333, 0.5, 0.1183], ["C", 0.0, 0.8333, 0.1183], ["C", 0.0, 0.3333, 0.1183], ["Si", 0.1667, 0.6667, 0.1577], ["Si", 0.3333, 0.0, 0.1577], ["Si", 0.1667, 0.1667, 0.1577], ["Si", 0.3333, 0.5, 0.1577], ["Si", 0.5, 0.8333, 0.1577], ["Si", 0.5, 0.3333, 0.1577], ["Si", 0.6667, 0.6667, 0.1577], ["Si", 0.8333, 0.0, 0.1577], ["Si", 0.6667, 0.1667, 0.1577], ["Si", 0.8333, 0.5, 0.1577], ["Si", 0.0, 0.8333, 0.1577], ["Si", 0.0, 0.3333, 0.1577], ["C", 1.0, 0.5, 0.1707], ["C", 0.1667, 0.8333, 0.1707], ["C", 0.0, 0.0, 0.1707], ["C", 0.1667, 0.3333, 0.1707], ["C", 0.3333, 0.6667, 0.1707], ["C", 0.3333, 0.1667, 0.1707], ["C", 0.5, 0.5, 0.1707], ["C", 0.6667, 0.8333, 0.1707], ["C", 0.5, 1.0, 0.1707], ["C", 0.6667, 0.3333, 0.1707], ["C", 0.8333, 0.6667, 0.1707], ["C", 0.8333, 0.1667, 0.1707], ["Si", 1.0, 0.5, 0.2102], ["Si", 0.1667, 0.8333, 0.2102], ["Si", 0.0, 0.0, 0.2102], ["Si", 0.1667, 0.3333, 0.2102], ["Si", 0.3333, 0.6667, 0.2102], ["Si", 0.3333, 0.1667, 0.2102], ["Si", 0.5, 0.5, 0.2102], ["Si", 0.6667, 0.8333, 0.2102], ["Si", 0.5, 1.0, 0.2102], ["Si", 0.6667, 0.3333, 0.2102], ["Si", 0.8333, 0.6667, 0.2102], ["Si", 0.8333, 0.1667, 0.2102], ["C", 0.1667, 0.6667, 0.2234], ["C", 0.3333, 0.0, 0.2234], ["C", 0.1667, 0.1667, 0.2234], ["C", 0.3333, 0.5, 0.2234], ["C", 0.5, 0.8333, 0.2234], ["C", 0.5, 0.3333, 0.2234], ["C", 0.6667, 0.6667, 0.2234], ["C", 0.8333, 0.0, 0.2234], ["C", 0.6667, 0.1667, 0.2234], ["C", 0.8333, 0.5, 0.2234], ["C", 0.0, 0.8333, 0.2234], ["C", 0.0, 0.3333, 0.2234], ["H", 0.1667, 0.6667, 0.2457], ["H", 0.3333, 0.0, 0.2457], ["H", 0.1667, 0.1667, 0.2457], ["H", 0.3333, 0.5, 0.2457], ["H", 0.5, 0.8333, 0.2457], ["H", 0.5, 0.3333, 0.2457], ["H", 0.6667, 0.6667, 0.2457], ["H", 0.8333, 0.0, 0.2457], ["H", 0.6667, 0.1667, 0.2457], ["H", 0.8333, 0.5, 0.2457], ["H", 0.0, 0.8333, 0.2457], ["H", 0.0, 0.3333, 0.2457], ["Zn", 0.5065, 0.6387, 0.7783], ["Zn", 0.2868, 0.4594, 0.6716], ["O", 0.9932, 0.8042, 0.746], ["Zn", 0.0008, 0.0036, 0.6828], ["O", 0.8821, 0.0206, 0.7134], ["O", 0.5057, 0.011, 0.6069], ["Zn", 0.3336, 0.2695, 0.7927], ["Zn", 0.687, 0.6935, 0.666], ["O", 0.1747, 0.9866, 0.6973], ["O", 0.6564, 0.8418, 0.9652], ["O", 0.6864, 0.1447, 0.7734], ["O", 0.4822, 0.2958, 0.7159], ["O", 0.2967, 0.8135, 0.6594], ["Zn", 0.1501, 0.0319, 0.8856], ["Zn", 0.184, 0.639, 0.6329], ["Zr", 0.1577, 0.5325, 0.9345], ["Zn", 0.9406, 0.4415, 0.6818], ["Zn", 0.8221, 0.8442, 0.9011], ["O", 0.0028, 0.5009, 0.9658], ["O", 0.6723, 0.6565, 0.9188], ["O", 0.3365, 0.9482, 0.7553], ["Zn", 0.9841, 0.2069, 0.8964], ["Zn", 0.6645, 0.1512, 0.6333], ["O", 0.0033, 0.1498, 0.6564], ["O", 0.029, 0.3394, 0.7545], ["O", 0.8739, 0.8465, 0.6569], ["O", 0.3396, 0.6493, 0.7617], ["O", 0.6552, 0.2231, 0.8558], ["O", 0.8229, 0.1657, 0.9661], ["Zr", 0.8647, 0.8867, 0.8324], ["O", 0.0959, 0.6183, 0.7941], ["O", 0.342, 0.0458, 0.8836], ["Zn", 0.7011, 0.5588, 0.876], ["O", 0.1694, 0.6832, 0.7245], ["Zn", 0.4881, 0.0841, 0.7814], ["O", 0.5418, 0.3911, 0.8929], ["Zn", 0.0181, 0.2354, 0.7149], ["O", 0.1563, 0.3351, 0.6069], ["O", 0.1546, 0.8237, 0.8473], ["O", 0.3368, 0.1777, 0.9647], ["Zn", 0.1567, 0.1832, 0.6295], ["O", 0.2127, 0.1638, 0.7577], ["Zn", 0.9792, 0.8264, 0.6258], ["O", 0.0071, 0.5108, 0.6074], ["Zn", 0.8805, 0.8388, 0.7721], ["O", 0.6926, 0.6581, 0.7096], ["O", 0.6525, 0.4923, 0.6567], ["Zn", 0.0584, 0.2148, 0.8347], ["Zn", 0.0509, 0.7187, 0.8833], ["O", 0.1839, 0.3198, 0.8058], ["Zn", 0.6388, 0.4503, 0.754], ["O", 0.9279, 0.0255, 0.794], ["O", 0.3243, 0.1713, 0.6066], ["O", 0.0398, 0.0413, 0.853], ["Zn", 0.365, 0.8474, 0.8954], ["O", 0.0111, 0.8522, 0.9061], ["Zn", 0.6944, 0.0719, 0.8515], ["Zn", 0.7473, 0.0842, 0.6919], ["Zn", 0.0211, 0.8357, 0.946], ["Zn", 0.0579, 0.1952, 0.7725], ["O", 0.4824, 0.6485, 0.6629], ["O", 0.4738, 0.4401, 0.7683], ["Zn", 0.3816, 0.8232, 0.731], ["O", 0.4939, 0.4923, 0.6061], ["O", 0.8839, 0.7458, 0.8084], ["Zn", 0.8574, 0.3725, 0.8604], ["Zn", 0.5429, 0.2112, 0.8876], ["O", 0.8195, 0.4805, 0.7481], ["Zn", 0.0191, 0.6344, 0.7558], ["Zn", 0.1903, 0.516, 0.7347], ["Zn", 0.993, 0.3218, 0.6331], ["O", 0.4205, 0.9076, 0.8088], ["O", 0.8355, 0.6528, 0.607], ["O", 0.9828, 0.3695, 0.9161], ["Zn", 0.3441, 0.9687, 0.6311], ["O", 0.3283, 0.5173, 0.9165], ["Zn", 0.0026, 0.6722, 0.8232], ["Zr", 0.3531, 0.9905, 0.8404], ["Zn", 0.3557, 0.1567, 0.6856], ["Zn", 0.3388, 0.3299, 0.7339], ["Zn", 0.6944, 0.8361, 0.7243], ["Zn", 0.6073, 0.4557, 0.6949], ["Zn", 0.8229, 0.2952, 0.7482], ["O", 0.1725, 0.8335, 0.9659], ["O", 0.1636, 0.3457, 0.9649], ["O", 0.832, 0.162, 0.6071], ["O", 0.8881, 0.5612, 0.8623], ["Zn", 0.8249, 0.9931, 0.6331], ["O", 0.6744, 0.3518, 0.9651], ["Zr", 0.675, 0.0149, 0.9368], ["O", 0.1822, 0.6909, 0.9082], ["O", 0.5104, 0.8371, 0.919], ["Zn", 0.1862, 0.9861, 0.7394], ["O", 0.6843, 0.8116, 0.7658], ["O", 0.764, 0.7521, 0.8643], ["Zn", 0.834, 0.3322, 0.944], ["O", 0.856, 0.2749, 0.7079], ["O", 0.513, 0.0106, 0.9667], ["Zn", 0.36, 0.3669, 0.9012], ["O", 0.6738, 0.832, 0.607], ["O", 0.9258, 0.2362, 0.8587], ["O", 0.3323, 0.6545, 0.9652], ["Zr", 0.5061, 0.665, 0.9378], ["O", 0.416, 0.6102, 0.8152], ["O", 0.3359, 0.6717, 0.6063], ["O", 0.9569, 0.6315, 0.6828], ["O", 0.2262, 0.3871, 0.7112], ["Zn", 0.5007, 0.6682, 0.6226], ["O", 0.1611, 0.8389, 0.6089], ["Zn", 0.6861, 0.5286, 0.9464], ["Zn", 0.8247, 0.4887, 0.6285], ["O", 0.0122, 0.003, 0.9651], ["O", 0.1688, 0.2037, 0.9065], ["Zn", 0.7289, 0.9995, 0.7845], ["O", 0.5108, 0.5151, 0.9664], ["O", 0.5534, 0.8883, 0.7105], ["O", 0.4681, 0.1491, 0.6537], ["O", 0.8487, 0.6778, 0.9664], ["O", 0.4758, 0.9092, 0.8617], ["O", 0.6678, 0.9972, 0.6572], ["Zn", 0.1566, 0.7804, 0.6883], ["Zn", 0.2818, 0.783, 0.7815], ["Zn", 0.2231, 0.5174, 0.7977], ["O", 0.0029, 0.003, 0.6066], ["Zr", 0.4903, 0.3314, 0.6335], ["Zn", 0.4841, 0.8343, 0.6707], ["O", 0.8243, 0.0221, 0.9102], ["O", 0.6354, 0.174, 0.9211], ["O", 0.6505, 0.3305, 0.6058], ["Zn", 0.1605, 0.1796, 0.9471], ["O", 0.1265, 0.4839, 0.6606], ["O", 0.8211, 0.3337, 0.6499], ["Zn", 0.4922, 0.1645, 0.9482], ["Zn", 0.4861, 0.7881, 0.8316], ["Zn", 0.8877, 0.6926, 0.7127], ["O", 0.3255, 0.3039, 0.6593], ["O", 0.3872, 0.1438, 0.8111], ["O", 0.7004, 0.9345, 0.8273]]}, "structure_after_r2scan": {"lattice_angstrom": [[9.228, 5.328, 0.0], [-9.228, 5.328, 0.0], [0.0, 0.0, 47.906]], "sites_fractional": [["Si", 0.0, 0.4993, 0.5727], ["Si", 0.1643, 0.8324, 0.5733], ["Si", 0.9982, 0.9985, 0.5718], ["Si", 0.163, 0.3321, 0.5728], ["Si", 0.3321, 0.6661, 0.572], ["Si", 0.3284, 0.1641, 0.5715], ["Si", 0.4965, 0.4954, 0.5713], ["Si", 0.6673, 0.8316, 0.5725], ["Si", 0.5001, 0.9988, 0.5726], ["Si", 0.6622, 0.3286, 0.5711], ["Si", 0.8298, 0.6598, 0.5724], ["Si", 0.8319, 0.1636, 0.5726], ["C", 0.1655, 0.6669, 0.5596], ["C", 0.3313, 0.9977, 0.5597], ["C", 0.1638, 0.1656, 0.5589], ["C", 0.3309, 0.4982, 0.5592], ["C", 0.5, 0.8321, 0.5593], ["C", 0.4964, 0.3297, 0.5584], ["C", 0.6649, 0.6632, 0.5593], ["C", 0.8322, 0.9981, 0.559], ["C", 0.6658, 0.1642, 0.559], ["C", 0.8314, 0.4956, 0.5591], ["C", 0.9973, 0.83, 0.5597], ["C", 0.9977, 0.3322, 0.5594], ["Si", 0.1665, 0.6669, 0.5199], ["Si", 0.3327, 0.9992, 0.5199], ["Si", 0.166, 0.1667, 0.5196], ["Si", 0.3327, 0.4996, 0.5197], ["Si", 0.5002, 0.8332, 0.5198], ["Si", 0.4992, 0.3326, 0.5193], ["Si", 0.6664, 0.6661, 0.5197], ["Si", 0.833, 0.9997, 0.5197], ["Si", 0.6667, 0.1661, 0.5197], ["Si", 0.8331, 0.499, 0.5197], ["Si", 0.9996, 0.8326, 0.5199], ["Si", 0.9994, 0.3331, 0.5199], ["C", 0.1667, 0.5, 0.5065], ["C", 0.3333, 0.8333, 0.5065], ["C", 0.1667, 1.0, 0.5065], ["C", 0.3333, 0.3333, 0.5065], ["C", 0.5, 0.6667, 0.5065], ["C", 0.5, 0.1667, 0.5065], ["C", 0.6667, 0.5, 0.5065], ["C", 0.8333, 0.8333, 0.5065], ["C", 0.6667, 1.0, 0.5065], ["C", 0.8333, 0.3333, 0.5065], ["C", 0.0, 0.6667, 0.5065], ["C", 0.0, 0.1667, 0.5065], ["Si", 0.1667, 0.5, 0.4669], ["Si", 0.3333, 0.8333, 0.4669], ["Si", 0.1667, 1.0, 0.4669], ["Si", 0.3333, 0.3333, 0.4669], ["Si", 0.5, 0.6667, 0.4669], ["Si", 0.5, 0.1667, 0.4669], ["Si", 0.6667, 0.5, 0.4669], ["Si", 0.8333, 0.8333, 0.4669], ["Si", 0.6667, 1.0, 0.4669], ["Si", 0.8333, 0.3333, 0.4669], ["Si", 0.0, 0.6667, 0.4669], ["Si", 0.0, 0.1667, 0.4669], ["C", 0.1667, 0.6667, 0.4538], ["C", 0.3333, 0.0, 0.4538], ["C", 0.1667, 0.1667, 0.4538], ["C", 0.3333, 0.5, 0.4538], ["C", 0.5, 0.8333, 0.4538], ["C", 0.5, 0.3333, 0.4538], ["C", 0.6667, 0.6667, 0.4538], ["C", 0.8333, 0.0, 0.4538], ["C", 0.6667, 0.1667, 0.4538], ["C", 0.8333, 0.5, 0.4538], ["C", 0.0, 0.8333, 0.4538], ["C", 0.0, 0.3333, 0.4538], ["Si", 0.1667, 0.6667, 0.4144], ["Si", 0.3333, 0.0, 0.4144], ["Si", 0.1667, 0.1667, 0.4144], ["Si", 0.3333, 0.5, 0.4144], ["Si", 0.5, 0.8333, 0.4144], ["Si", 0.5, 0.3333, 0.4144], ["Si", 0.6667, 0.6667, 0.4144], ["Si", 0.8333, 0.0, 0.4144], ["Si", 0.6667, 0.1667, 0.4144], ["Si", 0.8333, 0.5, 0.4144], ["Si", 0.0, 0.8333, 0.4144], ["Si", 0.0, 0.3333, 0.4144], ["C", 1.0, 0.5, 0.4013], ["C", 0.1667, 0.8333, 0.4013], ["C", 0.0, 0.0, 0.4013], ["C", 0.1667, 0.3333, 0.4013], ["C", 0.3333, 0.6667, 0.4013], ["C", 0.3333, 0.1667, 0.4013], ["C", 0.5, 0.5, 0.4013], ["C", 0.6667, 0.8333, 0.4013], ["C", 0.5, 1.0, 0.4013], ["C", 0.6667, 0.3333, 0.4013], ["C", 0.8333, 0.6667, 0.4013], ["C", 0.8333, 0.1667, 0.4013], ["Si", 1.0, 0.5, 0.3618], ["Si", 0.1667, 0.8333, 0.3618], ["Si", 0.0, 0.0, 0.3618], ["Si", 0.1667, 0.3333, 0.3618], ["Si", 0.3333, 0.6667, 0.3618], ["Si", 0.3333, 0.1667, 0.3618], ["Si", 0.5, 0.5, 0.3618], ["Si", 0.6667, 0.8333, 0.3618], ["Si", 0.5, 1.0, 0.3618], ["Si", 0.6667, 0.3333, 0.3618], ["Si", 0.8333, 0.6667, 0.3618], ["Si", 0.8333, 0.1667, 0.3618], ["C", 0.1667, 0.6667, 0.3486], ["C", 0.3333, 0.0, 0.3486], ["C", 0.1667, 0.1667, 0.3486], ["C", 0.3333, 0.5, 0.3486], ["C", 0.5, 0.8333, 0.3486], ["C", 0.5, 0.3333, 0.3486], ["C", 0.6667, 0.6667, 0.3486], ["C", 0.8333, 0.0, 0.3486], ["C", 0.6667, 0.1667, 0.3486], ["C", 0.8333, 0.5, 0.3486], ["C", 0.0, 0.8333, 0.3486], ["C", 0.0, 0.3333, 0.3486], ["H", 0.1667, 0.6667, 0.3263], ["H", 0.3333, 0.0, 0.3263], ["H", 0.1667, 0.1667, 0.3263], ["H", 0.3333, 0.5, 0.3263], ["H", 0.5, 0.8333, 0.3263], ["H", 0.5, 0.3333, 0.3263], ["H", 0.6667, 0.6667, 0.3263], ["H", 0.8333, 0.0, 0.3263], ["H", 0.6667, 0.1667, 0.3263], ["H", 0.8333, 0.5, 0.3263], ["H", 0.0, 0.8333, 0.3263], ["H", 0.0, 0.3333, 0.3263], ["Si", 0.0019, 0.5028, 0.0002], ["Si", 0.1705, 0.8352, 0.9989], ["Si", 0.0025, 0.0009, 0.9992], ["Si", 0.1664, 0.3374, 0.999], ["Si", 0.3333, 0.6662, 0.9997], ["Si", 0.3342, 0.1686, 0.9994], ["Si", 0.5009, 0.5021, 0.0008], ["Si", 0.6668, 0.8352, 0.9999], ["Si", 0.5011, 0.0007, 0.0005], ["Si", 0.67, 0.3386, 0.0006], ["Si", 0.8393, 0.6723, 0.0004], ["Si", 0.834, 0.1681, 0.0003], ["C", 0.1687, 0.6679, 0.0128], ["C", 0.3355, 0.0029, 0.0127], ["C", 0.1679, 0.17, 0.012], ["C", 0.3338, 0.5008, 0.013], ["C", 0.4998, 0.8333, 0.0129], ["C", 0.5014, 0.335, 0.0127], ["C", 0.6692, 0.6695, 0.0128], ["C", 0.8348, 0.0011, 0.0123], ["C", 0.6682, 0.1699, 0.0131], ["C", 0.8358, 0.5032, 0.0131], ["C", 0.004, 0.8369, 0.0132], ["C", 0.0002, 0.3349, 0.0129], ["Si", 0.1671, 0.6668, 0.0523], ["Si", 0.3334, 0.0004, 0.0523], ["Si", 0.1669, 0.1672, 0.0521], ["Si", 0.333, 0.4999, 0.0525], ["Si", 0.4995, 0.8329, 0.0525], ["Si", 0.5, 0.3332, 0.0525], ["Si", 0.6672, 0.6675, 0.0525], ["Si", 0.8336, 0.9999, 0.0522], ["Si", 0.6669, 0.1675, 0.0526], ["Si", 0.8339, 0.5004, 0.0526], ["Si", 0.0008, 0.834, 0.0524], ["Si", 0.0001, 0.3335, 0.0524], ["C", 0.1667, 0.5, 0.0656], ["C", 0.3333, 0.8333, 0.0656], ["C", 0.1667, 1.0, 0.0656], ["C", 0.3333, 0.3333, 0.0656], ["C", 0.5, 0.6667, 0.0656], ["C", 0.5, 0.1667, 0.0656], ["C", 0.6667, 0.5, 0.0656], ["C", 0.8333, 0.8333, 0.0656], ["C", 0.6667, 1.0, 0.0656], ["C", 0.8333, 0.3333, 0.0656], ["C", 0.0, 0.6667, 0.0656], ["C", 0.0, 0.1667, 0.0656], ["Si", 0.1667, 0.5, 0.1051], ["Si", 0.3333, 0.8333, 0.1051], ["Si", 0.1667, 1.0, 0.1051], ["Si", 0.3333, 0.3333, 0.1051], ["Si", 0.5, 0.6667, 0.1051], ["Si", 0.5, 0.1667, 0.1051], ["Si", 0.6667, 0.5, 0.1051], ["Si", 0.8333, 0.8333, 0.1051], ["Si", 0.6667, 1.0, 0.1051], ["Si", 0.8333, 0.3333, 0.1051], ["Si", 0.0, 0.6667, 0.1051], ["Si", 0.0, 0.1667, 0.1051], ["C", 0.1667, 0.6667, 0.1183], ["C", 0.3333, 0.0, 0.1183], ["C", 0.1667, 0.1667, 0.1183], ["C", 0.3333, 0.5, 0.1183], ["C", 0.5, 0.8333, 0.1183], ["C", 0.5, 0.3333, 0.1183], ["C", 0.6667, 0.6667, 0.1183], ["C", 0.8333, 0.0, 0.1183], ["C", 0.6667, 0.1667, 0.1183], ["C", 0.8333, 0.5, 0.1183], ["C", 0.0, 0.8333, 0.1183], ["C", 0.0, 0.3333, 0.1183], ["Si", 0.1667, 0.6667, 0.1577], ["Si", 0.3333, 0.0, 0.1577], ["Si", 0.1667, 0.1667, 0.1577], ["Si", 0.3333, 0.5, 0.1577], ["Si", 0.5, 0.8333, 0.1577], ["Si", 0.5, 0.3333, 0.1577], ["Si", 0.6667, 0.6667, 0.1577], ["Si", 0.8333, 0.0, 0.1577], ["Si", 0.6667, 0.1667, 0.1577], ["Si", 0.8333, 0.5, 0.1577], ["Si", 0.0, 0.8333, 0.1577], ["Si", 0.0, 0.3333, 0.1577], ["C", 1.0, 0.5, 0.1707], ["C", 0.1667, 0.8333, 0.1707], ["C", 0.0, 0.0, 0.1707], ["C", 0.1667, 0.3333, 0.1707], ["C", 0.3333, 0.6667, 0.1707], ["C", 0.3333, 0.1667, 0.1707], ["C", 0.5, 0.5, 0.1707], ["C", 0.6667, 0.8333, 0.1707], ["C", 0.5, 1.0, 0.1707], ["C", 0.6667, 0.3333, 0.1707], ["C", 0.8333, 0.6667, 0.1707], ["C", 0.8333, 0.1667, 0.1707], ["Si", 1.0, 0.5, 0.2102], ["Si", 0.1667, 0.8333, 0.2102], ["Si", 0.0, 0.0, 0.2102], ["Si", 0.1667, 0.3333, 0.2102], ["Si", 0.3333, 0.6667, 0.2102], ["Si", 0.3333, 0.1667, 0.2102], ["Si", 0.5, 0.5, 0.2102], ["Si", 0.6667, 0.8333, 0.2102], ["Si", 0.5, 1.0, 0.2102], ["Si", 0.6667, 0.3333, 0.2102], ["Si", 0.8333, 0.6667, 0.2102], ["Si", 0.8333, 0.1667, 0.2102], ["C", 0.1667, 0.6667, 0.2234], ["C", 0.3333, 0.0, 0.2234], ["C", 0.1667, 0.1667, 0.2234], ["C", 0.3333, 0.5, 0.2234], ["C", 0.5, 0.8333, 0.2234], ["C", 0.5, 0.3333, 0.2234], ["C", 0.6667, 0.6667, 0.2234], ["C", 0.8333, 0.0, 0.2234], ["C", 0.6667, 0.1667, 0.2234], ["C", 0.8333, 0.5, 0.2234], ["C", 0.0, 0.8333, 0.2234], ["C", 0.0, 0.3333, 0.2234], ["H", 0.1667, 0.6667, 0.2457], ["H", 0.3333, 0.0, 0.2457], ["H", 0.1667, 0.1667, 0.2457], ["H", 0.3333, 0.5, 0.2457], ["H", 0.5, 0.8333, 0.2457], ["H", 0.5, 0.3333, 0.2457], ["H", 0.6667, 0.6667, 0.2457], ["H", 0.8333, 0.0, 0.2457], ["H", 0.6667, 0.1667, 0.2457], ["H", 0.8333, 0.5, 0.2457], ["H", 0.0, 0.8333, 0.2457], ["H", 0.0, 0.3333, 0.2457], ["Zn", 0.5026, 0.6177, 0.779], ["Zn", 0.2831, 0.4461, 0.6712], ["O", 0.9882, 0.7833, 0.7465], ["Zn", 0.9975, 0.9887, 0.6824], ["O", 0.8764, 0.0032, 0.713], ["O", 0.5045, 0.0061, 0.6066], ["Zn", 0.3302, 0.2489, 0.7923], ["Zn", 0.6862, 0.683, 0.6655], ["O", 0.1719, 0.9725, 0.6974], ["O", 0.6552, 0.837, 0.9651], ["O", 0.6815, 0.1241, 0.7726], ["O", 0.4822, 0.2852, 0.7161], ["O", 0.2923, 0.8004, 0.6594], ["Zn", 0.1499, 0.0248, 0.8863], ["Zn", 0.1808, 0.6265, 0.6326], ["Zr", 0.1552, 0.5251, 0.9351], ["Zn", 0.935, 0.4248, 0.6816], ["Zn", 0.8189, 0.8351, 0.9014], ["O", 0.0012, 0.4983, 0.9656], ["O", 0.6674, 0.6456, 0.9184], ["O", 0.3316, 0.9293, 0.7558], ["Zn", 0.9833, 0.1994, 0.8979], ["Zn", 0.6612, 0.1413, 0.6332], ["O", 0.0017, 0.138, 0.6565], ["O", 0.0243, 0.3203, 0.7542], ["O", 0.8719, 0.8363, 0.6562], ["O", 0.3342, 0.6289, 0.7628], ["O", 0.6623, 0.2139, 0.8569], ["O", 0.8233, 0.1627, 0.9658], ["Zr", 0.8689, 0.8773, 0.8324], ["O", 0.0904, 0.5987, 0.7945], ["O", 0.3397, 0.035, 0.8827], ["Zn", 0.6981, 0.5502, 0.8762], ["O", 0.1659, 0.665, 0.7251], ["Zn", 0.4854, 0.0637, 0.7819], ["O", 0.5334, 0.3796, 0.8901], ["Zn", 0.0127, 0.2182, 0.7144], ["O", 0.1544, 0.3291, 0.6068], ["O", 0.1493, 0.8051, 0.8473], ["O", 0.3369, 0.1755, 0.9644], ["Zn", 0.1544, 0.1753, 0.6291], ["O", 0.2072, 0.1446, 0.7574], ["Zn", 0.9788, 0.8212, 0.6249], ["O", 0.0052, 0.5058, 0.6073], ["Zn", 0.874, 0.8178, 0.7723], ["O", 0.6877, 0.6415, 0.7091], ["O", 0.6516, 0.4839, 0.6558], ["Zn", 0.0654, 0.2083, 0.8359], ["Zn", 0.0473, 0.7088, 0.884], ["O", 0.1827, 0.3039, 0.8055], ["Zn", 0.6253, 0.4196, 0.7512], ["O", 0.9223, 0.0061, 0.7931], ["O", 0.3227, 0.1689, 0.6061], ["O", 0.048, 0.0314, 0.8518], ["Zn", 0.364, 0.8384, 0.896], ["O", 0.0092, 0.8452, 0.9061], ["Zn", 0.6953, 0.0598, 0.8524], ["Zn", 0.7406, 0.0655, 0.6922], ["Zn", 0.021, 0.8341, 0.9464], ["Zn", 0.0542, 0.1784, 0.7728], ["O", 0.4806, 0.6369, 0.6624], ["O", 0.4684, 0.42, 0.768], ["Zn", 0.3777, 0.8069, 0.7313], ["O", 0.4922, 0.486, 0.6059], ["O", 0.8816, 0.7309, 0.8089], ["Zn", 0.8611, 0.3615, 0.8642], ["Zn", 0.5402, 0.2015, 0.887], ["O", 0.8131, 0.4624, 0.7467], ["Zn", 0.0129, 0.6133, 0.7565], ["Zn", 0.187, 0.498, 0.7352], ["Zn", 0.9892, 0.3132, 0.6323], ["O", 0.417, 0.8884, 0.8091], ["O", 0.8335, 0.6478, 0.6066], ["O", 0.9774, 0.3654, 0.9153], ["Zn", 0.342, 0.9559, 0.6309], ["O", 0.3264, 0.5121, 0.9163], ["Zn", 0.9961, 0.6527, 0.8239], ["Zr", 0.3464, 0.9716, 0.8405], ["Zn", 0.3501, 0.142, 0.6847], ["Zn", 0.3313, 0.3117, 0.7338], ["Zn", 0.689, 0.8177, 0.7245], ["Zn", 0.5992, 0.4395, 0.6932], ["Zn", 0.8187, 0.2763, 0.7479], ["O", 0.1743, 0.8334, 0.9655], ["O", 0.1621, 0.3437, 0.9646], ["O", 0.8302, 0.1558, 0.6069], ["O", 0.8854, 0.5488, 0.8635], ["Zn", 0.823, 0.9846, 0.6326], ["O", 0.6733, 0.3484, 0.965], ["Zr", 0.674, 0.0099, 0.9373], ["O", 0.1806, 0.6818, 0.9081], ["O", 0.5123, 0.8318, 0.9186], ["Zn", 0.1797, 0.9657, 0.7397], ["O", 0.6779, 0.7913, 0.766], ["O", 0.7665, 0.7444, 0.8643], ["Zn", 0.832, 0.3291, 0.9443], ["O", 0.8508, 0.2574, 0.7075], ["O", 0.5119, 0.0057, 0.9665], ["Zn", 0.3585, 0.3637, 0.9007], ["O", 0.6718, 0.8271, 0.6067], ["O", 0.934, 0.2297, 0.8595], ["O", 0.3314, 0.6516, 0.965], ["Zr", 0.504, 0.6594, 0.9381], ["O", 0.4145, 0.5952, 0.8163], ["O", 0.3351, 0.6681, 0.6062], ["O", 0.9531, 0.6156, 0.6833], ["O", 0.221, 0.3707, 0.711], ["Zn", 0.4993, 0.6619, 0.6221], ["O", 0.1606, 0.8361, 0.6085], ["Zn", 0.6843, 0.5255, 0.9475], ["Zn", 0.8227, 0.4824, 0.628], ["O", 0.0107, 0.001, 0.9648], ["O", 0.1686, 0.1972, 0.9066], ["Zn", 0.7237, 0.9802, 0.7849], ["O", 0.5085, 0.5108, 0.9664], ["O", 0.5476, 0.8698, 0.7105], ["O", 0.4644, 0.1386, 0.6531], ["O", 0.8483, 0.6766, 0.9662], ["O", 0.4726, 0.8967, 0.8618], ["O", 0.6635, 0.9851, 0.657], ["Zn", 0.152, 0.7632, 0.6884], ["Zn", 0.2767, 0.7644, 0.7822], ["Zn", 0.2222, 0.502, 0.7985], ["O", 0.0005, 0.9983, 0.6063], ["Zr", 0.4875, 0.323, 0.6324], ["Zn", 0.4801, 0.8205, 0.6702], ["O", 0.8197, 0.0133, 0.9098], ["O", 0.6328, 0.168, 0.921], ["O", 0.6485, 0.3253, 0.6055], ["Zn", 0.1621, 0.1775, 0.9476], ["O", 0.1233, 0.4713, 0.6604], ["O", 0.8177, 0.3248, 0.6493], ["Zn", 0.4927, 0.1608, 0.9487], ["Zn", 0.4881, 0.7748, 0.8325], ["Zn", 0.8782, 0.6655, 0.714], ["O", 0.3248, 0.293, 0.6596], ["O", 0.3844, 0.125, 0.8109], ["O", 0.7015, 0.9234, 0.8279]]}, "definitions": "The barrier for holes is the channel's valence edge less the insulator's, and that for electrons is the insulator's conduction edge less the channel's. By our own rule, the glass's valence edge passes over one filled level for every 20 anions, which in oxides usually puts it 0.2 to 0.7 eV under the highest, and with nitrogen can put it further. Its conduction edge passes over up to as many empty levels that are spread over fewer than ten atoms.", "run_times": ["r²SCAN and HSE06 on the channel's crystal (8 atoms): 8 s on 16 vCPUs (Intel Xeon).", "melt, quench and vibrations of the glass with PET-MAD, 6 runs (134 atoms): 2,871 to 3,085 s each on 4 vCPUs (AMD EPYC).", "r²SCAN relaxation of the glass in the DFT code, 6 runs (134 atoms): 192 to 820 s each on 16 vCPUs (AMD EPYC, Intel Xeon).", "levels of the glass in the DFT code, once with HSE06 and twice with dielectric-dependent PBE0, 6 runs (134 atoms): 472 to 1,155 s each on 16 vCPUs (AMD EPYC, Intel Xeon).", "melt and quench of the insulator on the channel with PET-MAD, 10 runs (306 atoms): 1,119 to 6,105 s each on 16 vCPUs (AMD EPYC, Intel Xeon).", "r²SCAN relaxation of the stack in the DFT code, 10 runs (402 atoms): 207 to 806 s each on 16 vCPUs (AMD EPYC, Intel Xeon)."]}